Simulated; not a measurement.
{"formula": "NdN", "space_group": "Fm-3m", "property": "dielectric response", "method": {"name": "r²SCAN perturbation theory, at 0 K", "program": "our DFT code", "known_error": "In our tests against measurements, in r²SCAN, electronic permittivities were typically 5% off (81 crystals), but no tested crystal had 4f in the core without being an oxide."}, "notes": ["In our runs in r²SCAN the transverse optical mode of such rare-earth nitrides was soft, and imaginary in LaN, NdN and SmN, whose measured structures are cubic. Other calculations also find cubic LaN unstable at 0 K, but stable at 500 K (Chen et al., arXiv:2104.12879). So the real mode may be much stiffer at room temperature, and any value that rests on it is doubtful.", "The remaining notes are on the crystal's structure and ground state.", "Nd is calculated as trivalent, with its 4f electrons held in the core, so their moment and levels are left out. Its PAW file is pslibrary's, regenerated with an added f projector that was set by agreement with VASP."], "caution": "Some of these results are doubtful; see the notes after them.", "structure": {"cell": {"a": 5.156}, "sites": [["Nd", "4a", 0, 0, 0], ["N", "4b", 0.5, 0.5, 0.5]], "relaxed_in": "r²SCAN", "starting_structure": "a measured one from the Crystallography Open Database"}, "values": {"static_permittivity": null, "electronic_permittivity": null, "ionic_permittivity": null, "refractive_index": null, "principal_refractive_indices": null, "birefringence": null, "reflectance_below_the_gap": null, "electronic_polarisability_Å3_per_formula_unit": null, "static_permittivity_tensor": null, "electronic_permittivity_tensor": null, "born_charges_e": null, "infrared_active_frequencies_cm-1": null, "permittivity_that_each_adds": null, "other_optical_frequencies_cm-1": null, "highest_polar_longitudinal_frequency_cm-1": null}, "ground_state": {"method": "r²SCAN", "program": "our DFT code", "energy_above_hull_meV_per_atom": 0, "magnetic_order_without_4f_moments": "none"}, "notes_on_the_results": {"notes": ["The numbers that follow are only as calculated, and are too unsure to count as results. In r²SCAN the least direct gap is only 0.22 eV, under our limit of 0.3 eV, below which the response to a field may not be converged.", "Electronic permittivity ε∞, with the ions held: 20.72. Well below the gap and above the vibrations, the mean gives a refractive index of 4.552. The least direct gap is only 0.22 eV in r²SCAN, whose gaps are usually too narrow, so the electronic permittivity and the figures that grow with it may be too large. In our tests r²SCAN's ε∞ was 7% above measurement in GaAs, but 29% in Cu₂O, whose band edge has d states.", "Born charges in e, as means over directions: Nd +5.61, N −5.61.", "The static permittivity is too unsure to count as a result. A vibration at Γ is imaginary, at 189i cm⁻¹, so in r²SCAN the crystal would distort, unless zero-point motion or heat holds it. The ions' response holds only at a minimum. Moving the atoms along the vibration at 189i cm⁻¹ would lower the space group to I4mm, R3m or Imm2, or further, depending on how its components are combined. From the electrons and the real vibrations alone, the static permittivity would be 20.7. That leaves out a polar vibration that came out imaginary or at zero, so a real crystal's value may be far higher for a field along that vibration's dipole.", "Optical vibrations at Γ, without the longitudinal shift, in cm⁻¹: 189i* (×3). Those marked * are infrared-active. With the field that a long polar wave brings, the highest frequency in any direction is 367 cm⁻¹.", "The remaining notes are on the crystal's structure and ground state.", "In r²SCAN, a gap as narrow as this crystal's is often half the real one, or less."]}, "run_times": {"this_property": ["Our DFT code, r²SCAN DFPT Γ-point phonons, permittivity and Born charges with their ground state (2 atoms, 10×10×10 k-mesh, 12×12×12 non-uniform k-mesh for the field's response in a reduced basis): 32 s on 4 vCPUs (AMD EPYC)."]}}